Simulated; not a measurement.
{"formula": "Li2SrRu2O7", "space_group": "I4/mmm", "property": "effective masses", "method": {"name": "r²SCAN without spin–orbit coupling or phonons, as the bare bands' conductivity masses, averaged over each edge's carriers at 300 K", "program": "The DFT code and BoltzTraP2 26.3.1", "known_error": "We have no test on magnets, whose masses depend strongly on the functional."}, "notes": ["A carrier's mass is the harmonic mean over directions.", "The distance to the next band is the least at one k-point, among the states within 0.1 eV of the edge.", "The moments are held in their order, which a real crystal may have lost at 300 K. Another order, even of nearly the same energy, can halve or double a heavy mass.", "Values are capped at 50 mₑ. A heavier mass is only rough, and the interpolation's noise can make it far too light.", "The remaining notes are on the crystal's structure and ground state.", "r²SCAN can choose the wrong magnetic order, or give one to a crystal that really has none."], "caution": "Some of these results are doubtful; see the notes after them.", "structure": {"cell": {"a": 3.859, "c": 17.539}, "sites": [["Li", "4d", 0, 0.5, 0.25], ["Sr", "2a", 0, 0, 0], ["Ru", "4e", 0, 0, 0.384], ["O", "2b", 0, 0, 0.5], ["O", "4e", 0, 0, 0.2786], ["O", "8g", 0, 0.5, 0.109]], "relaxed_in": "r²SCAN", "starting_structure": "a calculated one from the Open Quantum Materials Database"}, "values": {"electron_mass_mₑ": 0.26, "electron_masses_by_direction_mₑ": {"in the ab plane": 0.18, "along c": "over 50"}, "electron_density_of_states_mass_mₑ": 1.2, "effective_density_of_conduction_states_at_300_K_per_cm3": 3.4e+19, "distance_to_the_next_conduction_band_of_its_spin_eV": 0.0, "hole_mass_mₑ": 1.8, "hole_masses_by_direction_mₑ": {"in the ab plane": 1.2, "along c": 16}, "hole_density_of_states_mass_mₑ": 5.6, "effective_density_of_valence_states_at_300_K_per_cm3": 3.3e+20, "distance_to_the_next_valence_band_of_its_spin_eV": 0.0}, "ground_state": {"method": "r²SCAN", "program": "dft", "energy_above_hull_meV_per_atom": 44, "magnetic_order": "antiferromagnetic"}, "notes_on_the_results": {"notes": ["Electrons: 0.18 mₑ in the ab plane and 4100 along c, with a harmonic mean of 0.26. Their density-of-states mass, with all bands and valleys, is 1.22 mₑ. At the edge's own wavevector, the next band of its spin lies 0.01 eV higher. Among the states within 0.1 eV of the edge, that vertical distance falls to zero.", "Two bands of one spin meet at the valence top, to within 5 meV.", "The gap of these bands, 0.65 eV, is well under HSE06's, 1.83, so a light band's mass is probably too light.", "The magnetic cell is twice as large as the crystal's primitive cell. That folds the bands, so the next band can be the same one, brought from another wavevector.", "The remaining notes are on the crystal's structure and ground state.", "Without a U, the gap in r²SCAN of a compound with moments on an open d shell can be several times too narrow.", "The ground state leaves out spin–orbit coupling, which is strong on Ru, and can change or remove the moments, and with them the order and any gap."]}, "run_times": {"this_property": ["r²SCAN single point with band energies, 7 runs (24 atoms, 200 k-points, spin-polarised): from 12 s (bands at 1 k-point) to 75 s (bands at 320 k-points) on 16 vCPUs (Intel Xeon), summing to 5.1 min.", "BoltzTraP2, band interpolation and Boltzmann transport (24 atoms, 18 bands, 791 irreducible k-points): 37 s on 4 vCPUs (AMD EPYC).", "Together these used 85 vCPU-minutes."]}}